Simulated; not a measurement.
{"formula": "K3NaH4", "space_group": "Cmmm", "property": "band gap", "method": {"name": "HSE06, without phonons or spin–orbit coupling, but for the values that name the coupling", "program": "dft", "known_error": "In our tests on crystals other than halides to which it gave 4 to 6 eV, HSE06 missed 14 measured band gaps by 0.4 eV on average, nearly always too narrow, and 28 edges of absorption by as much, either way."}, "notes": ["HSE06's band edges were sought on its k-mesh, at points where the ground state's bands lie at or near their edges, and where its own levels pointed to a narrower gap. So a place that symmetry doesn't fix is usually taken from those bands, and is only rough.", "Coordinates of k are in the reciprocal axes of the conventional cell."], "values": {"band_gap_eV": 4.06, "gap_type": "indirect", "valence_top_at": "near k = (0.33, 0, 0.5)", "conduction_bottom_at": "Γ", "least_direct_gap_eV": 4.19, "least_direct_gap_at": "zone-boundary point k = (0, 1, 0.5)", "band_gap_with_spin_orbit_eV": 4.06}, "structure": {"cell": {"a": 7.746, "b": 10.899, "c": 3.865}, "sites": [["K", "2a", 0, 0, 0], ["K", "4f", 0.25, 0.25, 0.5], ["Na", "2b", 0.5, 0, 0], ["H", "4h", 0.2663, 0, 0.5], ["H", "4i", 0, 0.2621, 0]], "relaxed_in": "r²SCAN", "starting_structure": "a calculated one from the Alexandria database"}, "ground_state": {"method": "r²SCAN", "program": "dft", "energy_above_hull_meV_per_atom": 30, "band_gap_eV": 3.49, "magnetic_order": "none"}, "notes_on_the_results": {"notes": ["Spin–orbit coupling doesn't change the gap in r²SCAN on this structure, and so is taken not to change HSE06's."]}, "run_times": {"this_property": ["HSE06 single point with band energies (8 atoms, 45 k-points, bands at 6 k-points): 15 s on 16 vCPUs (Intel Xeon).", "r²SCAN+SOC single point with band energies (8 atoms, 54 k-points, with a search for the band edges over many further k-points): 3 s on 16 vCPUs (Intel Xeon).", "Together these used 4.8 vCPU-minutes.", "Of these, the runs added for a study of the band edges with spin–orbit coupling (methods run: r²SCAN+SOC) used 48 vCPU-seconds.", "A calculation may also rest on runs that weren't added for it."]}}